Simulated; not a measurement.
{"formula": "Pr3Si6N11", "space_group": "P4bm", "property": "spontaneous polarisation and its reversal", "method": {"name": "r²SCAN, by the Berry phase along a path from a relaxed non-polar structure, at 0 K", "program": "Our DFT code, with our own scripts for that structure, the path, the branch and the barrier", "known_error": "No measurement tests this route's polarisation, but those of 22 ferroelectric phases were typically 28% from the measured ones in our tests."}, "notes": ["The polarisation by this route is the change from the reference, a non-polar structure halfway to the reversed crystal, on the one branch that the Berry phase follows over 12 points of a path from there to the crystal, which are interpolated and not relaxed. It is the charge that this route carries, and one that moves other atoms, or turns whole molecules, can give another size or the opposite sign.", "The reference was relaxed with its symmetry held, and is given with its own axes, origin and order of sites.", "The shifts of the crystal's sites run from the reference to the crystal, and are measured from the mean of the N atoms.", "The reference is the top of the path. Another route could be easier.", "The ideal field comes from the path's steepest slope of the energy against the polarisation, with the whole crystal turning over at once. Real crystals switch at far lower fields, by moving the walls between domains, if they don't break down first.", "Of two far references that were found, DFT was given only the one that a learned potential, PET-OMat, chose after relaxing each itself. No value here is the potential's.", "References were sought only in the crystal's primitive cell. An antipolar order that needs a larger cell wasn't tried, and could lie far lower, even below the crystal.", "The tests that give the known error had no compound of Pr.", "The remaining notes are on the crystal's structure and ground state.", "Pr is calculated as trivalent, with its 4f electrons held in the core, so their moment and levels are left out. Its PAW file is pslibrary's, regenerated with an added f projector that was set by agreement with VASP.", "The gap in r²SCAN is usually too narrow, but the 4f levels that are left out, above all Pr's and Tb's, can really lie inside a wide gap, and make the real one narrower still."], "caution": "Some of these results are doubtful; see the notes after them.", "structure": {"cell": {"a": 10.131, "c": 4.861}, "sites": [["Pr", "2a", 0, 0, 0], ["Pr", "4c", 0.1817, 0.6817, 0.0173], ["Si", "4c", 0.383, 0.883, 0.0502], ["Si", "8d", 0.0788, 0.2093, 0.5404], ["N", "2b", 0.5, 0, 0.0774], ["N", "4c", 0.3464, 0.8464, 0.7046], ["N", "8d", 0.0754, 0.2312, 0.188], ["N", "8d", 0.0797, 0.8211, 0.6489]], "relaxed_in": "r²SCAN", "starting_structure": "a measured one from the Crystallography Open Database"}, "values": {"spontaneous_polarisation_μC_per_cm2": null, "switching_barrier_upper_bound_meV_per_atom": 316, "polar_well_depth_upper_bound_meV_per_atom": null, "ideal_switching_field_upper_bound_MV_per_cm": 55.3, "polarisation_by_this_route_μC_per_cm2": 142, "its_components_along_the_axes_μC_per_cm2": {"c": -142}, "quanta_between_branches_μC_per_cm2": {"c": 15.6}, "shifts_along_the_polarisation_Å": {"Pr1": 0.81, "Pr2": 0.73, "Si1": 0.57, "Si2": 0.61, "N1": 0.43, "N2": -0.18, "N3": -0.1, "N4": 0.09}, "reference_band_gap_eV": 1.31, "reference_energy_above_the_crystal_meV_per_atom": 316, "reference_structure": {"space_group": "P4/mbm", "cell": {"a": 10.554, "c": 4.062}, "sites": [["Pr", "2a", 0, 0, 0], ["Pr", "4g", 0.179, 0.679, 0], ["Si", "4g", 0.3888, 0.8888, 0], ["Si", "8j", 0.0715, 0.2134, 0.5], ["N", "2d", 0, 0.5, 0], ["N", "4h", 0.3659, 0.8659, 0.5], ["N", "8i", 0.0695, 0.2324, 0], ["N", "8j", 0.0884, 0.8231, 0.5]]}}, "ground_state": {"method": "r²SCAN", "program": "our DFT code", "energy_above_hull_meV_per_atom": 0, "magnetic_order_without_4f_moments": "none"}, "notes_on_the_results": {"notes": ["The polarisation is given as this route's and not as the crystal's, since a path with a barrier of over 300 meV per atom doesn't show that a field could reverse the crystal.", "The path has a gap at every point that was calculated.", "The reference lies so high that it says little of how firmly the crystal is polar, and no depth is given for the polar well.", "The search went on to far references, which take a large shear, or a shift of over 1.2 Å for some atom or 0.56 Å as a root mean square. Their paths' values are printed only for comparison, since a real crystal may well not switch by so long a route.", "A far one, in space group P2/c, lies 439 meV per atom above the crystal. Its unrelaxed path's barrier is 605 meV per atom, and it carries 32.3 μC/cm²."]}, "run_times": {"this_property": ["Our DFT code, r²SCAN relaxation, 5 runs (40 atoms): from 8 s (20 k-points, 2 steps) to 56 s (20 k-points, 11 steps) on 16 vCPUs, summing to 2.4 min.", "Our DFT code, r²SCAN single point, 3 runs (40 atoms): from 16 s (80 k-points) to 47 s (72 k-points) on 16 vCPUs (Intel Xeon), summing to 88 s.", "Our DFT code, r²SCAN single point with band energies, 4 runs (40 atoms): from 13 s (20 k-points, bands at 68 k-points) to 29 s (24 k-points, bands at 33 k-points) on 16 vCPUs, summing to 71 s.", "Our DFT code, r²SCAN single point with band energies (40 atoms, 24 k-points, bands at 3 k-points): 20 s on 4 vCPUs (Intel Xeon).", "Our DFT code, r²SCAN single point with Berry-phase polarisation, 9 runs (40 atoms): from 37 s to 54 s (both of those: 72 k-points) on 4 vCPUs (Intel Xeon), summing to 6.7 min.", "Our DFT code, r²SCAN single point with Berry-phase polarisation, 18 runs (40 atoms): from 7 s (72 k-points) to 31 s (45 k-points) on 16 vCPUs, summing to 6.4 min.", "The learned potential PET-OMat, screening of polarisation-switching paths (40 atoms, 2 paths): 22 s on 4 vCPUs (Intel Xeon).", "Together these used 3.6 vCPU-hours."]}}